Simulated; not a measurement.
{"formula": "Ca2SiF8", "space_group": "C2/m", "property": "surface energy and band edges", "of": {"face": "(1 1 0)", "terminations": ["F, with F at 0.32 Å and Si at 0.61 Å beneath it as cut", "F, with Ca at 0.27 Å beneath it as cut"]}, "method": {"name": "r²SCAN on a slab, with HSE06 for the band edges that are marked so", "program": "dft", "known_error": "In our tests on ten faces, ionisation energies were on average 0.4 eV off in HSE06 and 0.8 in r²SCAN, and up to 1.1 and 1.7 too low (MgO), and seven faces' affinities 0.3 and 0.4 eV off on average, and up to 0.9 and 1.2; the surface energy is untested."}, "notes": ["The cut breaks 12.1 Ca–F (2.32 to 2.52 Å) and 4.0 Si–F (1.72 Å) bonds per nm², for the two new faces together.", "The slab's two sides differ, so its energy and stress are their means, and any pair of numbers is in the order of the terminations.", "The slab is bare and stoichiometric. A learned potential (PET-OMat) chose its cut and starting positions, from which r²SCAN relaxed it, with its middle held. A reconstruction may have been missed.", "The remaining notes are on the crystal's structure and ground state.", "The gap of a halide in r²SCAN is typically 25 to 35% too narrow, by our tests."], "caution": "Some of these results are doubtful; see the notes after them.", "values": {"mean_surface_energy_J_per_m2": 0.62, "ionisation_energy_eV": [10.37, 7.64], "electron_affinity_eV": [2.17, -0.56], "ionisation_energy_hse06_eV": [11.48, 8.71], "electron_affinity_hse06_eV": [1.91, -0.86], "mean_tensile_surface_stress_averaged_over_directions_N_per_m": 0.0, "outer_atoms_move_out_from_slab_middle_A": [{"F": 0.68}, {"F": -0.09}]}, "structure": {"cell": {"a": 9.183, "b": 7.021, "c": 4.434, "beta": 109.47}, "sites": [["Ca", "4i", 0.3373, 0, 0.6474], ["Si", "2a", 0, 0, 0], ["F", "4i", 0.1127, 0, 0.7777], ["F", "4i", 0.4059, 0, 0.1948], ["F", "8j", 0.1168, 0.1705, 0.2411]], "relaxed_in": "r²SCAN", "starting_structure": "a calculated one from the Alexandria database", "slab": {"atoms": 33, "thickness_A": 16.4, "surface_cell": {"a": 4.43, "b": 5.78, "gamma": 74.6}}}, "ground_state": {"method": "r²SCAN", "program": "dft", "energy_above_hull_meV_per_atom": 16, "magnetic_order": "none"}, "notes_on_the_results": {"notes": ["Relaxing moves F atoms by up to 1.0 Å, so the values are of a face that has rearranged, and may no longer end as it was cut.", "The slab's lowest empty level lies 1.1 eV below the crystal's conduction band. It isn't counted as a state of the face, since it is bound by under 0.7 eV, if at all, and so probably spreads into the vacuum.", "The gap is wider than any in our tests, so the band edges may be off by more than in those."]}, "run_times": {"this_property": ["The learned potential PET-OMat, first guess at the structure, which DFT may not use (11 atoms): 11 s on 4 vCPUs (AMD EPYC).", "The learned potential PET-OMat, screening and relaxations of candidate slabs, 3 runs (at most 128 atoms): from 40 s (1 face) to 3.7 min (12 faces) on 16 vCPUs, summing to 5.3 min.", "r²SCAN relaxation in a fixed cell, 6 runs (cell with vacuum): from 16 s (33 atoms, 8 k-points, 5 steps) to 29 s (33 atoms, 9 k-points, 4 steps) on 16 vCPUs (Intel Xeon), summing to 2.5 min.", "r²SCAN single point, 9 runs: from 9 s (11 atoms, 100 k-points) to 73 s (33 atoms, 16 k-points, cell with vacuum) on 4 vCPUs (Intel Xeon), summing to 4.9 min.", "r²SCAN single point, 4 runs (cell with vacuum): from 11 s (33 atoms, 20 k-points) to 30 s (55 atoms, 15 k-points) on 16 vCPUs, summing to 89 s.", "r²SCAN single point with band energies, 3 runs (cell with vacuum): from 76 s (33 atoms, 20 k-points, bands at 46 k-points) to 97 s (55 atoms, 15 k-points, bands at 35 k-points) on 16 vCPUs (Intel Xeon), summing to 4.2 min.", "r²SCAN single point with band energies, 2 runs (11 atoms, bands at 1 k-point): 5 s (36 k-points) and 6 s (60 k-points) on 4 vCPUs (Intel Xeon).", "HSE06 single point with band energies (11 atoms, 36 k-points, bands at 3 k-points): 7 s on 16 vCPUs (Intel Xeon).", "HSE06 single point, 3 runs (cell with vacuum): from 36 s (33 atoms, 6 k-points) to 63 s (22 atoms, 9 k-points) on 16 vCPUs (Intel Xeon), summing to 2.5 min.", "Together these used 4.7 vCPU-hours.", "These runs were for 3 cuts of its faces together."]}}